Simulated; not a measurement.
{"formula": "La2Pa2Se7", "space_group": "Imm2", "property": "relaxed structure and formation energy", "method": {"name": "r²SCAN+rVV10", "program": "dft", "known_error": "On compounds of Pa to Cm in our tests, with or without rVV10, it missed over 50 measured formation enthalpies by 0.07 to 0.08 eV per atom and 147 volumes by 2.2% on average. Its competing phases and elements may have used any of our builds. Put on one zero, their energies agreed within 0.13 meV per atom in nine of ten, but about one magnetic run in fifty ended in another state."}, "notes": ["A learned potential took the relaxation's first steps, and DFT finished it. No distortion of lower symmetry was looked for, except any that an order of spins or orbitals brings, so the crystal may be unstable against one.", "The hull is built from a list of measured and predicted phases of these elements, in the same method. Most of those were relaxed by a learned potential and then loosely by DFT, which in a few left the potential's cell as it was.", "In our tests the cohesive energies of Th to Cm missed by up to 1 eV per atom.", "The states at the Fermi level are averaged over about 0.1 eV.", "A label such as Pa1 counts that element's sites, in the structure's order.", "Our list of phases has no other structure of this formula, so none was compared.", "Few compounds of Pa have been made, so a missing competing phase is likelier than usual.", "A partly filled 5f shell has several states in r²SCAN, and a calculation can end in one that is up to 0.1 eV per atom above the lowest, with another gap and another ranking of the magnetic orders.", "The moments on protactinium are the spins alone, without the orbital moment, which opposes the spin and is usually as large or larger. The real moments on protactinium, and their order, may be quite different, or they may vanish.", "Protactinium has no stable isotope, so this crystal is radioactive.", "r²SCAN+rVV10 can give a metal moments that are too large, or that the real one lacks, and can choose the wrong order."], "caution": "Some of these results are doubtful; see the notes after them.", "values": {"formation_energy_eV_per_atom": -1.96, "energy_above_hull_meV_per_atom": 38, "cohesive_energy_eV_per_atom": 5.7, "band_gap_eV": 0.0, "states_at_fermi_level_per_eV_per_atom": 0.18, "unenhanced_sommerfeld_coefficient_mJ_per_K2_per_mol_of_atoms": 0.42, "density_g_per_cm3": 7.53, "volume_Å3_per_atom": 25.92, "magnetic_order": "ferromagnetic", "kind_of_order_is_decided_in_this_method": false, "net_moment_μB_per_formula_unit": 1.93, "formation_energy_with_spin_orbit_eV_per_atom": -1.963, "band_gap_with_spin_orbit_eV": 0.0, "states_at_fermi_level_with_spin_orbit_per_eV_per_atom": null, "dimensions_of_bonding": 3, "is_polar": true, "nearest_neighbours_Å": {"Pa–Se": 2.83, "La–Se": 2.92}, "neighbours": {"La": "9 Se at 2.92 to 3.60 Å", "Pa1": "7 Se (4 at 2.90, 1 at 2.93 and 2 at 2.95 Å)", "Pa2": "8 Se (2 at 2.83, 2 at 2.95 and 4 at 3.09 Å)", "Se1": "3 Pa (1 at 2.93 and 2 at 2.95 Å) and 2 La at 3.60 Å", "Se2": "3 Pa (1 at 2.95 and 2 at 3.09 Å) and 2 La at 3.15 Å", "Se3": "1 Pa at 2.83 Å and 3 La (2 at 2.92 and 1 at 3.00 Å)", "Se4": "2 Pa at 2.90 Å and 3 La (2 at 3.19 and 1 at 3.39 Å)"}, "lowest_mixture_of_other_formulas": [{"formula": "La2PaSe5", "space_group": "Pnma", "share_of_atoms": 0.727, "formation_energy_eV_per_atom": -2.133, "structure_is_by_analogy": true}, {"formula": "PaSe2", "space_group": "Pnma", "share_of_atoms": 0.273, "formation_energy_eV_per_atom": -1.637, "structure_is_by_analogy": true}], "energy_above_that_mixture_meV_per_atom": 38}, "structure": {"cell": {"a": 4.153, "b": 14.98, "c": 9.169}, "sites": [["La", "4d", 0, 0.2368, 0], ["Pa", "2a", 0, 0, 0.2501], ["Pa", "2b", 0, 0.5, 0.2028], ["Se", "2a", 0, 0, 0.9306], ["Se", "4d", 0, 0.1055, 0.5219], ["Se", "4d", 0, 0.3204, 0.2969], ["Se", "4d", 0, 0.3686, 0.6998]], "relaxed_in": "r²SCAN+rVV10", "before_relaxation": {"source": "a calculated one from the Alexandria database", "space_group": "Imm2", "cell": {"a": 4.173, "b": 15.071, "c": 9.149}, "sites": [["La", "4d", 0, 0.2377, 0], ["Pa", "2a", 0, 0, 0.2502], ["Pa", "2b", 0, 0.5, 0.1969], ["Se", "2a", 0, 0, 0.9258], ["Se", "4d", 0, 0.1052, 0.5217], ["Se", "4d", 0, 0.3212, 0.297], ["Se", "4d", 0, 0.3696, 0.6985]]}}, "notes_on_the_results": {"notes": ["The values with spin–orbit coupling rest on a further run, with no atom moved and the spins started along c. All the others leave it out. With Pa to Cm we haven't tested the coupling's effect on the formation energy against measurement, and it can differ much between functionals and between programs. The states vary steeply with energy near the Fermi level, so their average can be far from the density at that level itself.", "Through its 9 Se, La shares faces with 2 La and 2 Pa, edges with 4 La and 4 Pa, and corners with 1 La and 4 Pa. Through its 7 Se, Pa1 shares faces with 2 La, edges with 4 La and 4 Pa, and corners with 4 La and 2 Pa. Through its 8 Se, Pa2 shares faces with 2 La and 2 Pa, edges with 4 La and 2 Pa, and corners with 4 La and 2 Pa.", "The formation energy is relative to double hcp La, tetragonal Pa and trigonal Se.", "The magnetic order is undecided, since the lowest states are too close to rank with confidence.", "It has no gap, as the valence and conduction bands overlap, by at least 0.27 eV. r²SCAN puts the filled 5f levels of protactinium too high and the empty ones too low, which can close a gap, and then makes its magnetic order unreliable.", "With spin–orbit coupling it has no gap, as the valence and conduction bands, of both spins together, overlap by at least 0.06 eV. Without it there is none, as they overlap by at least 0.07 eV. The two overlaps come from different k-points, so a change in them needn't all be the coupling's."]}, "run_times": {"relaxation_and_ground_state": ["The learned potential PET-MAD, first guess at the structure, which DFT may not use (11 atoms): 15 s on 4 vCPUs (AMD EPYC).", "r²SCAN+rVV10 single point, 2 runs (11 atoms): 34 s (192 k-points, light settings) and 44 s (40 k-points, spin-polarised) on 4 vCPUs (Intel Xeon).", "r²SCAN+rVV10 single point, 21 runs (spin-polarised): from 19 s (11 atoms, 192 k-points, light settings) to 18 min (44 atoms, 144 k-points) on 16 vCPUs, summing to 58 min.", "r²SCAN+rVV10 relaxation, 3 runs (spin-polarised): from 1.8 min (11 atoms, 135 k-points, 6 steps) to 14 min (44 atoms, 40 k-points, 6 steps) on 16 vCPUs (Intel Xeon), summing to 22 min.", "r²SCAN+rVV10 single point with band energies, 3 runs (11 atoms, 576 k-points, spin-polarised): from 43 s (bands at 12 k-points) to 1.7 min (bands at 5 k-points) on 16 vCPUs (Intel Xeon), summing to 3.9 min.", "r²SCAN+rVV10 single point with density of states (11 atoms, 96 k-points, 768-point k-mesh for the density of states, spin-polarised): 35 s on 16 vCPUs (Intel Xeon).", "r²SCAN+rVV10+SOC single point with density of states (11 atoms, 96 k-points, 768-point k-mesh for the density of states): 2.8 min on 16 vCPUs (Intel Xeon).", "r²SCAN+rVV10+SOC single point with band energies (11 atoms, 96 k-points, bands at 15 k-points): 55 s on 16 vCPUs (Intel Xeon).", "Together these used 24 vCPU-hours."]}}